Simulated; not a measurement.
{"series": "dissociative adsorption, as the face changes (reaction: AsH₂C(CH₃)₃(g) → AsHC(CH₃)₃* + H*; crystal: Ge; cover of the other sites: none)", "what_changes": "the face", "about": "These values are gathered from the members' own records, and the series may have further members that aren't given here. A pair of members is compared in the methods that have both. The methods disagree on it if two put it in opposite orders, each by more than any stated margin, and it's otherwise too close to tell if one is within that margin. Signs are counted likewise. A percentage is null where the mean size is within the margin. Agreement between methods doesn't show that they're right.", "quantities": [{"quantity": "the barrier from the lowest earlier minimum on the surface to the saddle, in eV", "methods_and_checks": ["Plane-wave PAW DFT on slabs in the DFT code, with no zero-point terms. A learned potential proposed the structures, r²SCAN+rVV10 converged them, and any other method is a single point on those. This sort of step missed our check against measurements. Against 3 measured activation energies of hydrides' and HCl's sticking on Si(001) and Ge(001), with zero-point terms added and the lowest of our mechanisms for each, r²SCAN+rVV10 was off by 0.33 eV on average (98% of their mean size), and too low in each. On the same structures the error was 0.26 eV (77%) in HSE06-D3(BJ), 0.21 eV (62%) in rev-vdW-DF2, 0.19 eV (57%) in RPBE. An apparent activation energy of sticking is only a rough measure of the saddle's energy from the gas. RPBE has no dispersion term, so can put a state that dispersion binds, as it does a large adsorbed molecule, far too high. The methods' agreement is therefore also counted without it."], "members": [{"member": "(001)-2×1, at the two atoms of one dimer (bare Ge and bare Ge)", "r²SCAN+rVV10": 0.69, "HSE06-D3(BJ)": 0.81, "rev-vdW-DF2": 0.7, "RPBE": 0.67}, {"member": "(111)-2×2 with adatoms, at an adatom and the nearest rest atom (bare Ge and bare Ge)", "note": "Its reaction energy is for the product in which AsHC(CH₃)₃ goes to the Ge adatom and H to the Ge rest atom, and its other values are for a path on which AsHC(CH₃)₃ goes to the Ge rest atom and H to the Ge adatom.", "r²SCAN+rVV10": 0.13, "HSE06-D3(BJ)": 0.23, "rev-vdW-DF2": 0.13, "RPBE": 0.17}], "agreement": {"margin": 0.03, "all methods but RPBE": {"on_each_member's_sign": {"agree": 2, "disagree": 0}, "on_each_pair's_order": {"agree": 1, "disagree": 0}}, "all methods": {"on_each_member's_sign": {"agree": 2, "disagree": 0}, "on_each_pair's_order": {"agree": 1, "disagree": 0}}, "HSE06-D3(BJ) against r²SCAN+rVV10": {"on_each_member's_sign": {"agree": 2, "disagree": 0}, "on_each_pair's_order": {"agree": 1, "disagree": 0}, "mean_difference": 0.11, "mean_absolute_difference_as_percent_of_the_mean_size": 26.8, "mean_absolute_difference_in_changes_between_members_as_percent_of_their_mean_size": 3.6}, "rev-vdW-DF2 against r²SCAN+rVV10": {"on_each_member's_sign": {"agree": 2, "disagree": 0}, "on_each_pair's_order": {"agree": 1, "disagree": 0}, "mean_difference": 0.005, "mean_absolute_difference_as_percent_of_the_mean_size": 1.2, "mean_absolute_difference_in_changes_between_members_as_percent_of_their_mean_size": 1.8}, "RPBE against r²SCAN+rVV10": {"on_each_member's_sign": {"agree": 2, "disagree": 0}, "on_each_pair's_order": {"agree": 1, "disagree": 0}, "mean_difference": 0.01, "mean_absolute_difference_as_percent_of_the_mean_size": 7.3, "mean_absolute_difference_in_changes_between_members_as_percent_of_their_mean_size": 10.7}}}, {"quantity": "the largest rise on the whole way from the reactants to the products, any desorption included, in eV", "methods_and_checks": ["Plane-wave PAW DFT on slabs in the DFT code, with no zero-point terms. A learned potential proposed the structures, r²SCAN+rVV10 converged them, and any other method is a single point on those. This sort of step missed our check against measurements. Against 3 measured activation energies of hydrides' and HCl's sticking on Si(001) and Ge(001), with zero-point terms added and the lowest of our mechanisms for each, r²SCAN+rVV10 was off by 0.33 eV on average (98% of their mean size), and too low in each. On the same structures the error was 0.26 eV (77%) in HSE06-D3(BJ), 0.21 eV (62%) in rev-vdW-DF2, 0.19 eV (57%) in RPBE. An apparent activation energy of sticking is only a rough measure of the saddle's energy from the gas. RPBE has no dispersion term, so can put a state that dispersion binds, as it does a large adsorbed molecule, far too high. The methods' agreement is therefore also counted without it."], "members": [{"member": "(001)-2×1, at the two atoms of one dimer (bare Ge and bare Ge)", "r²SCAN+rVV10": 0.69, "HSE06-D3(BJ)": 0.81, "rev-vdW-DF2": 0.7, "RPBE": 0.67}, {"member": "(111)-2×2 with adatoms, at an adatom and the nearest rest atom (bare Ge and bare Ge)", "note": "Its reaction energy is for the product in which AsHC(CH₃)₃ goes to the Ge adatom and H to the Ge rest atom, and its other values are for a path on which AsHC(CH₃)₃ goes to the Ge rest atom and H to the Ge adatom.", "r²SCAN+rVV10": 0.13, "HSE06-D3(BJ)": 0.23, "rev-vdW-DF2": 0.13, "RPBE": 0.59}], "agreement": {"margin": 0.03, "all methods but RPBE": {"on_each_member's_sign": {"agree": 2, "disagree": 0}, "on_each_pair's_order": {"agree": 1, "disagree": 0}}, "all methods": {"on_each_member's_sign": {"agree": 2, "disagree": 0}, "on_each_pair's_order": {"agree": 1, "disagree": 0}}, "HSE06-D3(BJ) against r²SCAN+rVV10": {"on_each_member's_sign": {"agree": 2, "disagree": 0}, "on_each_pair's_order": {"agree": 1, "disagree": 0}, "mean_difference": 0.11, "mean_absolute_difference_as_percent_of_the_mean_size": 26.8, "mean_absolute_difference_in_changes_between_members_as_percent_of_their_mean_size": 3.6}, "rev-vdW-DF2 against r²SCAN+rVV10": {"on_each_member's_sign": {"agree": 2, "disagree": 0}, "on_each_pair's_order": {"agree": 1, "disagree": 0}, "mean_difference": 0.005, "mean_absolute_difference_as_percent_of_the_mean_size": 1.2, "mean_absolute_difference_in_changes_between_members_as_percent_of_their_mean_size": 1.8}, "RPBE against r²SCAN+rVV10": {"on_each_member's_sign": {"agree": 2, "disagree": 0}, "on_each_pair's_order": {"agree": 1, "disagree": 0}, "mean_difference": 0.22, "mean_absolute_difference_as_percent_of_the_mean_size": 58.5, "mean_absolute_difference_in_changes_between_members_as_percent_of_their_mean_size": 85.7}}}, {"quantity": "the saddle's energy from the gas, in eV", "methods_and_checks": ["Plane-wave PAW DFT on slabs in the DFT code, with no zero-point terms. A learned potential proposed the structures, r²SCAN+rVV10 converged them, and any other method is a single point on those. This sort of step missed our check against measurements. Against 3 measured activation energies of hydrides' and HCl's sticking on Si(001) and Ge(001), with zero-point terms added and the lowest of our mechanisms for each, r²SCAN+rVV10 was off by 0.33 eV on average (98% of their mean size), and too low in each. On the same structures the error was 0.26 eV (77%) in HSE06-D3(BJ), 0.21 eV (62%) in rev-vdW-DF2, 0.19 eV (57%) in RPBE. An apparent activation energy of sticking is only a rough measure of the saddle's energy from the gas. RPBE has no dispersion term, so can put a state that dispersion binds, as it does a large adsorbed molecule, far too high. The methods' agreement is therefore also counted without it."], "members": [{"member": "(001)-2×1, at the two atoms of one dimer (bare Ge and bare Ge)", "r²SCAN+rVV10": -0.6, "HSE06-D3(BJ)": -0.68, "rev-vdW-DF2": -0.32, "RPBE": 0.41}, {"member": "(111)-2×2 with adatoms, at an adatom and the nearest rest atom (bare Ge and bare Ge)", "note": "Its reaction energy is for the product in which AsHC(CH₃)₃ goes to the Ge adatom and H to the Ge rest atom, and its other values are for a path on which AsHC(CH₃)₃ goes to the Ge rest atom and H to the Ge adatom.", "r²SCAN+rVV10": -0.41, "HSE06-D3(BJ)": -0.61, "rev-vdW-DF2": -0.21, "RPBE": 0.59}], "agreement": {"margin": 0.03, "all methods but RPBE": {"on_each_member's_sign": {"agree": 2, "disagree": 0}, "on_each_pair's_order": {"agree": 1, "disagree": 0}}, "all methods": {"on_each_member's_sign": {"agree": 0, "disagree": 2}, "on_each_pair's_order": {"agree": 1, "disagree": 0}}, "HSE06-D3(BJ) against r²SCAN+rVV10": {"on_each_member's_sign": {"agree": 2, "disagree": 0}, "on_each_pair's_order": {"agree": 1, "disagree": 0}, "mean_difference": -0.14, "mean_absolute_difference_as_percent_of_the_mean_size": 27.7, "mean_absolute_difference_in_changes_between_members_as_percent_of_their_mean_size": 63.2}, "rev-vdW-DF2 against r²SCAN+rVV10": {"on_each_member's_sign": {"agree": 2, "disagree": 0}, "on_each_pair's_order": {"agree": 1, "disagree": 0}, "mean_difference": 0.24, "mean_absolute_difference_as_percent_of_the_mean_size": 47.5, "mean_absolute_difference_in_changes_between_members_as_percent_of_their_mean_size": 42.1}, "RPBE against r²SCAN+rVV10": {"on_each_member's_sign": {"agree": 0, "disagree": 2}, "on_each_pair's_order": {"agree": 1, "disagree": 0}, "mean_difference": 1.0, "mean_absolute_difference_as_percent_of_the_mean_size": 199.0, "mean_absolute_difference_in_changes_between_members_as_percent_of_their_mean_size": 5.3}}}, {"quantity": "the adsorption energy, in eV", "methods_and_checks": ["Plane-wave PAW DFT on slabs in the DFT code, with no zero-point terms. A learned potential proposed the structures, r²SCAN+rVV10 converged them, and any other method is a single point on those. This sort of step missed our check against measurements. Against 3 measured activation energies of hydrides' and HCl's sticking on Si(001) and Ge(001), with zero-point terms added and the lowest of our mechanisms for each, r²SCAN+rVV10 was off by 0.33 eV on average (98% of their mean size), and too low in each. On the same structures the error was 0.26 eV (77%) in HSE06-D3(BJ), 0.21 eV (62%) in rev-vdW-DF2, 0.19 eV (57%) in RPBE. An apparent activation energy of sticking is only a rough measure of the saddle's energy from the gas. RPBE has no dispersion term, so can put a state that dispersion binds, as it does a large adsorbed molecule, far too high. The methods' agreement is therefore also counted without it."], "members": [{"member": "(001)-2×1, at the two atoms of one dimer (bare Ge and bare Ge)", "r²SCAN+rVV10": -1.29, "HSE06-D3(BJ)": -1.5, "rev-vdW-DF2": -1.03, "RPBE": -0.27}, {"member": "(111)-2×2 with adatoms, at an adatom and the nearest rest atom (bare Ge and bare Ge)", "note": "Its reaction energy is for the product in which AsHC(CH₃)₃ goes to the Ge adatom and H to the Ge rest atom, and its other values are for a path on which AsHC(CH₃)₃ goes to the Ge rest atom and H to the Ge adatom.", "r²SCAN+rVV10": -0.54, "HSE06-D3(BJ)": -0.84, "rev-vdW-DF2": -0.34, "RPBE": 0.42}], "agreement": {"margin": 0.03, "all methods but RPBE": {"on_each_member's_sign": {"agree": 2, "disagree": 0}, "on_each_pair's_order": {"agree": 1, "disagree": 0}}, "all methods": {"on_each_member's_sign": {"agree": 1, "disagree": 1}, "on_each_pair's_order": {"agree": 1, "disagree": 0}}, "HSE06-D3(BJ) against r²SCAN+rVV10": {"on_each_member's_sign": {"agree": 2, "disagree": 0}, "on_each_pair's_order": {"agree": 1, "disagree": 0}, "mean_difference": -0.255, "mean_absolute_difference_as_percent_of_the_mean_size": 27.9, "mean_absolute_difference_in_changes_between_members_as_percent_of_their_mean_size": 12.0}, "rev-vdW-DF2 against r²SCAN+rVV10": {"on_each_member's_sign": {"agree": 2, "disagree": 0}, "on_each_pair's_order": {"agree": 1, "disagree": 0}, "mean_difference": 0.23, "mean_absolute_difference_as_percent_of_the_mean_size": 25.1, "mean_absolute_difference_in_changes_between_members_as_percent_of_their_mean_size": 8.0}, "RPBE against r²SCAN+rVV10": {"on_each_member's_sign": {"agree": 1, "disagree": 1}, "on_each_pair's_order": {"agree": 1, "disagree": 0}, "mean_difference": 0.99, "mean_absolute_difference_as_percent_of_the_mean_size": 108.2, "mean_absolute_difference_in_changes_between_members_as_percent_of_their_mean_size": 8.0}}}, {"quantity": "the reaction energy, in eV", "methods_and_checks": ["Plane-wave PAW DFT on slabs in the DFT code, with no zero-point terms. A learned potential proposed the structures, r²SCAN+rVV10 converged them, and any other method is a single point on those. This sort of step missed our check against measurements. Against 3 measured activation energies of hydrides' and HCl's sticking on Si(001) and Ge(001), with zero-point terms added and the lowest of our mechanisms for each, r²SCAN+rVV10 was off by 0.33 eV on average (98% of their mean size), and too low in each. On the same structures the error was 0.26 eV (77%) in HSE06-D3(BJ), 0.21 eV (62%) in rev-vdW-DF2, 0.19 eV (57%) in RPBE. An apparent activation energy of sticking is only a rough measure of the saddle's energy from the gas. RPBE has no dispersion term, so can put a state that dispersion binds, as it does a large adsorbed molecule, far too high. The methods' agreement is therefore also counted without it."], "members": [{"member": "(001)-2×1, at the two atoms of one dimer (bare Ge and bare Ge)", "r²SCAN+rVV10": -2.03, "HSE06-D3(BJ)": -2.14, "rev-vdW-DF2": -1.61, "RPBE": -0.71}, {"member": "(111)-2×2 with adatoms, at an adatom and the nearest rest atom (bare Ge and bare Ge)", "note": "Its reaction energy is for the product in which AsHC(CH₃)₃ goes to the Ge adatom and H to the Ge rest atom, and its other values are for a path on which AsHC(CH₃)₃ goes to the Ge rest atom and H to the Ge adatom.", "r²SCAN+rVV10": -1.33, "HSE06-D3(BJ)": -1.51, "rev-vdW-DF2": -0.98, "RPBE": -0.49}], "agreement": {"margin": 0.03, "all methods but RPBE": {"on_each_member's_sign": {"agree": 2, "disagree": 0}, "on_each_pair's_order": {"agree": 1, "disagree": 0}}, "all methods": {"on_each_member's_sign": {"agree": 2, "disagree": 0}, "on_each_pair's_order": {"agree": 1, "disagree": 0}}, "HSE06-D3(BJ) against r²SCAN+rVV10": {"on_each_member's_sign": {"agree": 2, "disagree": 0}, "on_each_pair's_order": {"agree": 1, "disagree": 0}, "mean_difference": -0.145, "mean_absolute_difference_as_percent_of_the_mean_size": 8.6, "mean_absolute_difference_in_changes_between_members_as_percent_of_their_mean_size": 10.0}, "rev-vdW-DF2 against r²SCAN+rVV10": {"on_each_member's_sign": {"agree": 2, "disagree": 0}, "on_each_pair's_order": {"agree": 1, "disagree": 0}, "mean_difference": 0.385, "mean_absolute_difference_as_percent_of_the_mean_size": 22.9, "mean_absolute_difference_in_changes_between_members_as_percent_of_their_mean_size": 10.0}, "RPBE against r²SCAN+rVV10": {"on_each_member's_sign": {"agree": 2, "disagree": 0}, "on_each_pair's_order": {"agree": 1, "disagree": 0}, "mean_difference": 1.08, "mean_absolute_difference_as_percent_of_the_mean_size": 64.3, "mean_absolute_difference_in_changes_between_members_as_percent_of_their_mean_size": 68.6}}}]}